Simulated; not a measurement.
{"formula": "NiI2", "space_group": "R-3m", "property": "relaxed structure and ground state", "method": {"name": "r²SCAN", "program": "ABINIT 10.8.3", "in_general": "The crystal is relaxed with density functional theory in ABINIT, a plane-wave PAW code, using r²SCAN, a meta-GGA functional, with spin. DFT starts from a learned potential's guess (PET-MAD or PET-OMat) where that lies near the starting structure, and from the starting structure too where the guess goes far. A few collinear magnetic orders are tried wherever a moment survives, and the relaxation keeps the starting symmetry unless such an order lowers it. All this is at 0 K, for perfectly ordered crystals, without zero-point energy, spin–orbit coupling, a Hubbard U or long-range dispersion forces. ABINIT's PAW files are the JTH set, which was made with PBE.", "caveats": ["Spin–orbit coupling, which is left out, may narrow this gap. In our tests on 207 iodides, pooled over methods from PBE and r²SCAN to hybrids and G₀W₀, it took 0.2 eV off the gap in the median, and up to 0.5."]}, "caution": "Some of these results are doubtful; see the notes after them.", "values": {"volume_Å3_per_atom": 30.86, "density_g_per_cm3": 5.61, "formation_energy_eV_per_atom": -0.355, "band_gap_eV": 1.22, "least_direct_gap_eV": 1.42, "magnetic_order": "antiferromagnetic", "net_spin_moment_μB_per_formula_unit": 0.0, "largest_atomic_spin_moment_μB": 1.43}, "structure": {"cell": {"a": 3.962, "c": 20.43}, "sites": [["Ni", "3a", 0, 0, 0], ["I", "6c", 0, 0, 0.2581]], "relaxed_in": "r²SCAN", "starting_structure": "a calculated one from the Materials Project", "before_relaxation": {"space_group": "R-3m", "cell": {"a": 3.955, "c": 21.024}, "sites": [["Ni", "3a", 0, 0, 0], ["I", "6c", 0, 0, 0.2605]]}}, "notes_on_the_results": {"notes": ["Relaxed NiI₂: space group R-3m, 3 atoms in the primitive cell, 30.86 Å³ per atom, 5.61 g/cm³", "Neighbours: Ni has 6 I at 2.76 Å [NiI₆ octahedron]. I has 3 Ni at 2.76 Å. The shortest Ni–Ni distance is 3.96 Å.", "The strongest bonds, judged by their lengths, form layers, and the shortest contact between those is I–I at 4.38 Å.", "Formation energy: −0.355 eV per atom, from ferromagnetic fcc Ni (space group Fm-3m) and solid I₂ (space group Cmce).", "Magnetism: antiferromagnetic, with no net moment. Spins are parallel out to 6.86 Å, and opposed in all of the Ni–Ni pairs at 7.18 Å and in none at 7.92 Å. The spins form alternating (001) layers, 6.8 Å apart. The moments within atomic spheres, whose radii are about 0.4 of each atom's shortest bond and so grow with it, are Ni ±1.43, I ±0.18 μB.", "This is the lowest state found from six collinear starts. On the structure relaxed from parallel spins, rougher runs with fewer k-points give the states these energies in meV per Ni, by the share of Ni–Ni pairs that are opposed: this order (none at 3.97 Å, none at 6.87 Å and all at 7.32 Å), −8.3; parallel, 0; 2/3 at 3.97 Å, 1/3 at 6.87 Å and 1/3 at 7.32 Å, +10.2; 2/3 at 3.97 Å, 2/3 at 6.87 Å and 1/3 at 7.32 Å, +19.9. With each relaxed and with the full k-points, this state lies 8.6 meV per Ni below parallel spins. The list leaves out further states, from +28 up.", "By our own fit to the orders' energies, the couplings compete. So a non-collinear order, which this search leaves out, may be lower.", "Band gap (r²SCAN): 1.22 eV, indirect. The least direct gap is 1.42 eV. That is in the zone of the magnetic cell, which is twice as large as the crystal's primitive cell and folds its bands. Spin–orbit coupling, which is left out, may narrow this gap. In our tests on 207 iodides, pooled over methods from PBE and r²SCAN to hybrids and G₀W₀, it took 0.2 eV off the gap in the median, and up to 0.5."], "on_the_method": {"caveats": ["By our own fit to the orders' energies, the couplings compete. So a non-collinear order, which this search leaves out, may be lower."]}}, "run_times": {"this_calculation": ["ABINIT, r²SCAN single point, 10 runs (light settings): from 55 s (3 atoms, 49 k-points) to 59 min (12 atoms, 16 k-points, spin-polarised) on 16 vCPUs (AMD EPYC), summing to 98 min.", "The learned potential PET-OMat, finite-difference Hessian to precondition DFT's relaxation, 3 runs: from 8 s to 10 s (both of those: 3 atoms) on 4 vCPUs (AMD EPYC), summing to 26 s.", "ABINIT, r²SCAN relaxation, 3 runs (spin-polarised): from 74 min (3 atoms, 64 k-points, 7 steps) to 2.2 h (6 atoms, 128 k-points, 3 steps) on 16 vCPUs, summing to 5.6 h.", "ABINIT, r²SCAN single point with band energies (6 atoms, 128 k-points, bands at 105 k-points, spin-polarised): 33 min on 16 vCPUs (Intel Xeon).", "Together these used 124 vCPU-hours."]}}